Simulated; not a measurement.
{"formula": "ZnTa2O6", "space_group": "P4_2/mnm", "property": "the electronic and static permittivities, Born charges and optical vibrations at Γ", "method": {"name": "the dielectric response, starting from the crystal as relaxed in r²SCAN0", "program": "our DFT code", "run_in": "r²SCAN0", "by_quantity": ["birefringence: r²SCAN0, of the electrons alone, at long wavelengths; in size", "refractive index: r²SCAN0, of the electrons alone, at long wavelengths"], "in_general": "Perturbation theory gives the electronic permittivity and, except in most magnets, the Born charges. Where it can't take the ground state's functional, another stands in. Harmonic vibrations give the ions' part. Against measurements, r²SCAN's electronic permittivity was typically 5% off (HSE06's 2%), at worst 31% high or 66% low, and the top frequency 3%. Across 120 crystals, r²SCAN's static permittivity was typically 4% off below 20, and 21% above. Our DFT code gives the electrons' response and force constants. A repeat uses VASP. Our own scripts take slopes where runs give only forces or Berry phases, impose symmetry and sum rules, find the modes, and apply Gonze and Lee's formulas.", "caveats": ["Our DFT code calculated the response to a field and the vibrations at Γ by perturbation theory in r²SCAN0, for the relaxed crystal. The force constants come from a coarser k-mesh than usual, and are corrected by the change that r²SCAN shows between the two. The field's k-mesh was a little too coarse. So the response is corrected by two thirds of the change that r²SCAN shows from that mesh to a converged one, since HSE06's electronic permittivity changed by about that share in our tests.", "Those differ slightly, which adds to the error of any difference between the runs, and can by itself fail a check.", "This is the trirutile form. The usual form is orthorhombic, so a measurement may be of that."]}, "values": {"electronic_permittivity": 4.44, "static_permittivity": 35.2, "refractive_index": 2.108, "birefringence": 0.076, "lowest_optical_vibration_at_Γ_in_cm⁻¹": 33, "highest_vibration_at_Γ_without_the_longitudinal_shift_in_cm⁻¹": 926, "highest_vibration_at_Γ_with_the_longitudinal_shift_in_cm⁻¹": 926}, "structure": {"cell": {"a": 4.712, "c": 9.161}, "sites": [["Zn", "2a", 0, 0, 0], ["Ta", "4e", 0, 0, 0.332], ["O", "4f", 0.3118, 0.3118, 0], ["O", "8j", 0.2958, 0.2958, 0.3227]], "relaxed_in": "r²SCAN0", "starting_structure": "a calculated one from the Materials Cloud three-dimensional crystals database, as copied in the data set Massive Atomic Diversity"}, "notes_on_the_results": {"notes": ["Our DFT code calculated the response to a field and the vibrations at Γ by perturbation theory in r²SCAN0, for the relaxed crystal. The force constants come from a coarser k-mesh than usual, and are corrected by the change that r²SCAN shows between the two. The field's k-mesh was a little too coarse. So the response is corrected by two thirds of the change that r²SCAN shows from that mesh to a converged one, since HSE06's electronic permittivity changed by about that share in our tests. Uncorrected, its mean is 4.42.", "Electronic permittivity ε∞, with the ions held: 4.33 in the plane of a and b and 4.66 along c, with a mean of 4.44. Well below the gap and above the vibrations, the mean gives a refractive index of 2.108, and the birefringence is 0.076, with the higher index for a field along c.", "Born charges in e, as means over directions: Zn +2.62 (principal values +2.27, +2.77 and +2.82), Ta +7.14 (principal values +6.14, +7.62 and +7.66), O1 −2.65 (principal values −3.93, −2.76 and −1.26), O2 −2.90 (principal values −5.23, −2.11 and −1.36).", "Static permittivity, with the ions free and the cell held: 36.2 in the plane of a and b and 33.3 along c, with a mean of 35.2. Of the 30.8 that the ions add to the mean, 13.7 comes from the vibration at 211 cm⁻¹ (kinetic energy 74% O and 22% Ta), 7.57 from that at 278 cm⁻¹ (72% O and 26% Ta) and 3.58 from that at 162 cm⁻¹ (81% Zn and 10% O). The lowest vibration that adds 0.1 or more is at 99 cm⁻¹ (78% Zn and 21% Ta), and adds 0.56. The polar vibrations' mean frequency, weighted by what each adds and taken over inverse squares, is 215 cm⁻¹.", "Optical vibrations at Γ, without the longitudinal shift, run from 33 to 926 cm⁻¹, and number 51. The lowest one's kinetic energy is 99% Ta, and the highest one's 99% O. With the field that a long polar wave brings, the polar vibrations reach 915 cm⁻¹ at most, so the highest frequency is still the 926 of one that isn't polar."]}, "run_times": {"this_calculation": ["Our DFT code, r²SCAN0 DFPT Γ-point phonons with their ground state (18 atoms, 18 k-points): 6.4 min on 16 vCPUs (AMD EPYC).", "Our DFT code, r²SCAN DFPT Γ-point phonons with their ground state (18 atoms, 18 k-points): 44 s on 4 vCPUs (Intel Xeon).", "Our DFT code, r²SCAN DFPT Γ-point phonons with their ground state (18 atoms, 75 k-points): 23 s on 16 vCPUs (AMD EPYC).", "Our DFT code, r²SCAN0 single point (18 atoms, 18 k-points): 8 s on 16 vCPUs (AMD EPYC).", "Our DFT code, r²SCAN0 DFPT permittivity and Born charges with their ground state (18 atoms, 18 k-points): 94 s on 16 vCPUs (AMD EPYC).", "Our DFT code, r²SCAN DFPT permittivity and Born charges with their ground state (18 atoms, 18 k-points): 68 s on 4 vCPUs (Intel Xeon).", "Our DFT code, r²SCAN DFPT permittivity and Born charges with their ground state (18 atoms, 75 k-points, 75-point k-mesh for the density and further k-points of its own for the field's response): 8 s on 16 vCPUs (AMD EPYC).", "Together these used 2.4 vCPU-hours."]}}